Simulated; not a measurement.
{"formula": "Rb2YbBr4", "space_group": "I4/mmm", "property": "relaxed structure and formation energy", "method": {"name": "r²SCAN+rVV10", "program": "our DFT code", "known_error": "On compounds with a large volume per atom in our tests, it missed measured formation enthalpies by 0.06 eV per atom and volumes by 1.7% on average. Its competing phases and elements may have used any of our builds. Put on one zero, their energies agreed within 0.13 meV per atom in nine of ten, but about one magnetic run in fifty ended in another state."}, "notes": ["A learned potential took the relaxation's first steps, and DFT finished it. No distortion of lower symmetry was looked for, except any that an order of spins or orbitals brings, so the crystal may be unstable against one.", "The values with spin–orbit coupling rest on a further run, with no atom moved. All the others leave it out. In our tests on six compounds, our DFT code and VASP differed by 0.01 eV per atom on average in the coupling's effect on the formation energy.", "The hull is built from a list of measured and predicted phases of these elements, in the same method. Most of those were relaxed by a learned potential and then loosely by DFT, which in a few left the potential's cell as it was.", "A label such as Br1 counts that element's sites, in the structure's order.", "The formation energy is relative to bcc Rb, fcc Yb and solid Br₂.", "Our list of phases has no other structure of this formula, so none was compared.", "r²SCAN binds trivalent Yb too weakly, by about 0.6 eV for each Yb atom beyond its usual error, and divalent YbCl₂ by 0.4, in our tests against measurement.", "Its two gaps alone don't show whether spin–orbit coupling has inverted the bands.", "With spin–orbit coupling a gap in r²SCAN+rVV10 is usually too narrow, unless the bands are inverted, so it needn't be nearer the real one than the gap without."], "caution": "Some of these results are doubtful; see the notes after them.", "values": {"formation_energy_eV_per_atom": -2.065, "energy_above_hull_meV_per_atom": 39, "cohesive_energy_eV_per_atom": 3.47, "band_gap_eV": 0.52, "gap_is_direct": true, "least_direct_gap_eV": 0.52, "density_g_per_cm3": 4.14, "volume_Å3_per_atom": 38.03, "magnetic_order": "none", "formation_energy_with_spin_orbit_eV_per_atom": -2.045, "band_gap_with_spin_orbit_eV": 0.07, "least_direct_gap_with_spin_orbit_eV": 0.07, "dimensions_of_bonding": 3, "is_polar": false, "nearest_neighbours_Å": {"Yb–Br": 2.79, "Rb–Br": 3.33}, "neighbours": {"Rb": "9 Br (1 at 3.33, 4 at 3.67 and 4 at 3.97 Å)", "Yb": "6 Br (4 at 2.79 and 2 at 2.85 Å) [YbBr₆ octahedron]", "Br1": "2 Yb at 2.79 Å (180° apart) and 4 Rb at 3.67 Å", "Br2": "1 Yb at 2.85 Å and 5 Rb (1 at 3.33 and 4 at 3.97 Å)"}, "lowest_mixture_of_other_formulas": [{"formula": "Rb4YbBr6", "space_group": "R-3c", "share_of_atoms": 0.524, "formation_energy_eV_per_atom": -2.067, "structure_is_by_analogy": true}, {"formula": "RbYbBr3", "space_group": "Cmcm", "share_of_atoms": 0.476, "formation_energy_eV_per_atom": -2.146, "structure_is_from": "Alexandria"}], "energy_above_that_mixture_meV_per_atom": 39}, "structure": {"cell": {"a": 5.573, "c": 17.145}, "sites": [["Rb", "4e", 0, 0, 0.3609], ["Yb", "2a", 0, 0, 0], ["Br", "4c", 0, 0.5, 0], ["Br", "4e", 0, 0, 0.1664]], "relaxed_in": "r²SCAN+rVV10", "before_relaxation": {"source": "a calculated one from the Alexandria database", "space_group": "I4/mmm", "cell": {"a": 5.659, "c": 17.458}, "sites": [["Rb", "4e", 0, 0, 0.3586], ["Yb", "2a", 0, 0, 0], ["Br", "4c", 0, 0.5, 0], ["Br", "4e", 0, 0, 0.1641]]}}, "notes_on_the_results": {"notes": ["With a gap as narrow as this crystal's, r²SCAN+rVV10 can put the wrong valley lowest, as it does in Ge.", "Through its 6 Br, Yb shares corners with 4 Yb (Yb–Br–Yb 180°). That count leaves out Rb.", "No moments survive from a start with parallel spins.", "The band gap is direct, at Γ. r²SCAN puts ytterbium's filled 4f states too high, so the real gap may be much wider than r²SCAN's."]}, "run_times": {"relaxation_and_ground_state": ["The learned potential PET-MAD, first guess at the structure, which DFT may not use (7 atoms): 9 s on 4 vCPUs (AMD EPYC).", "Our DFT code, r²SCAN+rVV10 single point, 3 runs (7 atoms): from 9 s (75 k-points) to 20 s (256 k-points) on 4 vCPUs (Intel Xeon), summing to 39 s.", "Our DFT code, r²SCAN+rVV10 relaxation (7 atoms, 75 k-points, 6 steps): 17 s on 4 vCPUs (Intel Xeon).", "Our DFT code, r²SCAN+rVV10 relaxation (7 atoms, 147 k-points, 2 steps): 6 s on 16 vCPUs (Intel Xeon).", "Our DFT code, r²SCAN+rVV10 single point with band energies, 2 runs (7 atoms, 100 k-points): 10 s (bands at 3 k-points) and 16 s (bands at 54 k-points) on 4 vCPUs (Intel Xeon).", "Our DFT code, r²SCAN+rVV10+SOC single point with band energies, 2 runs (7 atoms, 75 k-points): 4 s (with a search for the band edges over many further k-points) and 10 s (bands at 6 k-points) on 16 vCPUs.", "Together these used 11 vCPU-minutes."]}}